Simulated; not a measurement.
{"formula": "Ba(OH)Cl", "space_group": "Pnma", "property": "lattice thermal conductivity", "of": {"temperature_K": 300}, "method": {"name": "the phonons' Boltzmann equation with three-phonon, four-phonon and isotope scattering, and wave-like tunnelling between branches, on forces from r²SCAN", "program": "The DFT code, phono3py 4.13 and FourPhonon 1.3, with our own scripts for the force constants", "known_error": "In our tests near 300 K, some in PBEsol, crystals that were too anharmonic for this method or had imaginary modes came out at 0.3 to 4 times the measured value."}, "notes": ["The crystal is taken as perfectly ordered, and any mixing of its elements on one kind of site, as in a solid solution, would usually lower the conductivity, and greatly if their masses differ widely.", "Wavevectors q are in the reciprocal axes of the conventional cell.", "The remaining notes are on the crystal's structure and ground state.", "The gap in r²SCAN is typically 20 to 30% too narrow, by our tests."], "caution": "Some of these results are doubtful; see the notes after them.", "values": {"conductivity_W_per_m_K": null}, "structure": {"cell": {"a": 7.398, "b": 4.709, "c": 8.342}, "sites": [["Ba", "4c", 0.1886, 0.25, 0.1102], ["O", "4c", 0.3369, 0.25, 0.4281], ["H", "4c", 0.2106, 0.25, 0.4577], ["Cl", "4c", 0.493, 0.25, 0.8303]], "relaxed_in": "r²SCAN", "starting_structure": "a calculated one from the Materials Project"}, "ground_state": {"method": "r²SCAN", "program": "dft", "energy_above_hull_meV_per_atom": 0, "magnetic_order": "none"}, "notes_on_the_results": {"notes": ["The conductivity isn't settled, since the calculation gives its phonons a mean width of 16.9% of their frequencies, counting none as over 100%, which is too wide for the method, whose limit is 8%. That width may be the method's error, since the crystal has stiff bonds, with phonons up to 3706 cm⁻¹, and where such bonds swing, as in a molecular ion, this method can overstate four-phonon scattering. Without four-phonon scattering, whose calculated rates are unsure once they are so high, the mean width would be 5.0%. The fitted force constants give no imaginary phonon.", "The solution itself came to 1.21 W/(m K), as a mean over directions. That and the figures below may be far off, and count as no values. In our tests, crystals that were too anharmonic mostly came out at 0.4 to 0.9 times their measured conductivities, but CuI at 4 times. The force constants were fitted to the forces in 86 randomly displaced supercells, with Born charges found by perturbation theory with r²SCAN.", "By direction, the solution came to 1.89 W/(m K) along a, 0.87 along b and 0.87 along c.", "The heat capacity is 1.78 MJ/(m³ K). In displacements as large as classical thermal motion's, the cubic forces are 22% of the harmonic ones. The strongest bonds set that figure, which says little of a loosely held atom. Over all the modes, most of which carry little heat, the phonons' widths are on average 16.9% of their frequencies, and would be 5.0% without four-phonon scattering. Four-phonon collisions make 38% of the scattering of those that carry the heat.", "Half of the heat is carried by phonons below 35 cm⁻¹, and nine tenths below 112, in a spectrum that reaches 3706 and whose widest gap runs from 734 to 3700. Half is carried by free paths of over 7.7 nm, in modes that hold 0.84% of the heat capacity. Half is carried by phonons that are faster than 2.0 km/s, and half by those that live longer than 3.5 ps. These medians follow whichever modes still carry the heat, so more scattering can raise them. Those figures are of the mean over directions. In the worst one, half of the heat is carried by modes that hold 0.68% of the heat capacity, and the carriers' velocities have a median component that way of 1.4 km/s, and their lifetimes a median of 2.9 ps. In the best, those are 0.28%, 1.7 km/s and 5.1 ps.", "By frequency, in steps of 20 cm⁻¹ from zero, the shares of the heat are 16, 40, 17, 8, 6, 4, 2, 2 and 1%, with 4% above 180. By branch, counted from the lowest at each wavevector, the first 6 carry 20, 22, 28, 5, 4 and 2%, and the other 42 together 19%.", "These are the 8 modes with the largest shares of the heat on this mesh of 539 wavevectors, each with its number of equivalent wavevectors, its frequency, speed and lifetime, and their joint share: branch 3 at q = (1/7, 0, 0), ×2, 27 cm⁻¹, 4.0 km/s, 28 ps, 7.2%; branch 3 at q = (0, 1/11, 0), ×2, 25 cm⁻¹, 3.8 km/s, 17 ps, 3.9%; branch 3 at q = (1/7, 0, 1/7), ×4, 34 cm⁻¹, 3.9 km/s, 7.4 ps, 2.9%; branch 3 at q = (1/7, 1/11, 0), ×4, 35 cm⁻¹, 3.6 km/s, 7.6 ps, 2.7%; branch 2 at q = (1/7, 1/11, 1/7), ×8, 25 cm⁻¹, 2.3 km/s, 9.8 ps, 2.3%; branch 3 at q = (1/7, 1/11, 1/7), ×8, 42 cm⁻¹, 3.6 km/s, 3.5 ps, 2.1%; branch 1 at q = (1/7, 0, 1/7), ×4, 17 cm⁻¹, 2.0 km/s, 20 ps, 2.0%; branch 3 at q = (0, 1/11, 1/7), ×4, 35 cm⁻¹, 3.9 km/s, 5.0 ps, 2.0%. The modes nearest Γ also stand for the longer waves that the mesh misses, so their shares, and those of the lowest frequencies, depend on the mesh. The four-phonon rates are sampled at random, so the lifetime and share of a mode that is scattered mostly that way can be far off.", "It would be 41% higher without four-phonon scattering, the same with one isotope of each element, and the same by relaxation times. Tunnelling between modes gives 47% of it, or 0.57 W/(m K), which is left out of the shares of the heat above. Our own correction for the longest sound waves, which phono3py's mesh samples poorly, gives 8% of the conductivity. In grains of 100 nm, whose walls scatter every phonon, it is 1.11 W/(m K), or 92% as much. That includes 0.57 W/(m K) of tunnelling, which was calculated again with the walls' scattering added to the modes' widths. Of the heat in those grains, tunnelling aside, half is carried below 40 cm⁻¹ and nine tenths below 123, and the lowest three branches carry 64%. With tunnelling, the conductivity within such a grain is 1.72 W/(m K) along a, 0.79 along b and 0.81 along c. Tunnelling isn't calculated again for the mean values without four-phonon scattering and with one isotope of each element, but is held at 0.57 W/(m K).", "By the fitted force constants, the lowest optical mode at Γ is 56 cm⁻¹, moving the atoms mostly along b, with 95% of its kinetic energy on Ba; and the lowest mode of the waves that double the cell, at q = (1/2, 0, 0), is 40 cm⁻¹, moving the atoms mostly along b, with 83% of its kinetic energy on Ba and 11% on Cl. Under 40 cm⁻¹ the fit can be off by tens of cm⁻¹, and can hide a weak instability. A mode can be low because its atoms are heavy, so these shares needn't show which atom is held most loosely.", "At 300 K its phonons are strongly damped. Heat then also shifts their frequencies, which is left out, and can change the value by a third or more. The widths and the four-phonon share may be too high, and the conductivity too low, since the crystal has stiff bonds, with phonons up to 3706 cm⁻¹, and where such bonds swing, as in a molecular ion, this method can overstate four-phonon scattering. Hydrogen's zero-point motion is large, and its effect on the force constants is left out. In our test, r²SCAN gave LiH 1.5 times its measured conductivity, and NaH 3 times a pressed pellet's.", "A separate calculation of its harmonic spectrum, by frozen waves, found no imaginary mode at its own wavevectors."]}, "run_times": {"this_property": ["Drawing of randomly displaced supercells: 2 s on 4 vCPUs (AMD EPYC).", "r²SCAN single point, 48 runs: from 13 s (48 atoms, 4 k-points) to 25 s (80 atoms, 2 k-points) on 4 vCPUs (AMD EPYC), summing to 15 min.", "r²SCAN single point, 42 runs: from 7 s (64 atoms, 4 k-points) to 21 s (80 atoms, 2×2×2 k-mesh) on 16 vCPUs (AMD EPYC), summing to 7.6 min.", "r²SCAN DFPT permittivity and Born charges with their ground state (16 atoms, 45 k-points, further k-points of its own for the field's response): 11 s on 16 vCPUs (AMD EPYC).", "phono3py and FourPhonon, phonon Boltzmann transport with three-phonon scattering and randomly sampled four-phonon processes, after a fit of force constants to given forces (16 atoms, 539 three-phonon q-points): 2.9 min on 16 vCPUs (Intel Xeon).", "Together these used 3.9 vCPU-hours."]}}